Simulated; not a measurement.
{"formula": "La3N2Se", "space_group": "P-3m1", "property": "optical response and colour of a metal", "method": {"name": "r²SCAN", "program": "dft", "known_error": "In our tests on 21 metals, its reflectance near 633 nm missed the measured one by 4 percentage points in the median, but by 19 to 28 in copper, TiN and AuAl₂, and in an earlier test by 38 in VN."}, "notes": ["The spectrum is that of independent particles, without local fields or spin–orbit coupling. The free electrons' damping isn't calculated, but taken as 0.1 eV. The transitions between bands are smeared by 0.1 eV, and their lifetimes, which would smooth peaks and dips, are left out.", "A reflectance is a flat surface's at normal incidence, and the colour is that of its mirror reflection in daylight. They and ε are means over polarisations. The film is free-standing and has that mean ε, and the sunlight is AM1.5G. The sphere is far smaller than the wavelength, and a value for a range is a mean over photon energy. The dip is the lowest clear local minimum from 390 to 750 nm, and its place is only rough.", "r²SCAN misplaces the f levels of La, so the transitions from or to them are unreliable.", "The lowest plasmon is taken as the first energy at which ε₁ rises through zero with an ε₂ under 2, or under 5 if that zero is sharp. The strongest peak of energy loss can lie far higher."], "values": {"unscreened_plasma_energy_of_free_electrons_eV": 3.12, "least_unscreened_plasma_energy_over_polarisations_eV": 0.95, "polarisation_of_plasmon_and_onset": "across c", "lowest_plasmon_eV": 1.46, "interband_onset_eV": 0.62, "width_of_clear_window_above_plasmon_eV": 0.0, "reflectance_percent": {"450 nm": 25, "550 nm": 19, "633 nm": 11, "650 nm": 10}, "permittivity_at_633_nm": {"ε1": 3.8, "ε2": 0.82}, "dip_in_reflectance": {"wavelength_nm": 670, "reflectance_percent": 9}, "interband_ε2": {"0.5 eV": 0.42, "0.75 eV": 8.0, "1 eV": 17, "1.25 eV": 5.1, "1.5 eV": 2.6, "2 eV": 0.64, "3 eV": 4.5, "5 eV": 7.4}, "colour_CIELAB": {"L*": 49, "a*": -7, "b*": -13, "C*": 15}, "sunlight_absorbed_by_an_opaque_piece_percent": 66, "daylight_through_a_10_nm_film_percent": 82, "width_of_hyperbolic_range_eV": 0.54, "absorption_of_a_small_sphere_in_water_um2_per_um3": {"400 to 700 nm": 5.6, "700 to 1350 nm": 19}, "mean_interband_ε2_from_800_to_2500_nm": 7.4}, "structure": {"cell": {"a": 3.858, "c": 10.005}, "sites": [["La", "1a", 0, 0, 0], ["La", "2d", "1/3", "2/3", 0.2892], ["N", "2d", "1/3", "2/3", 0.8409], ["Se", "1b", 0, 0, 0.5]], "relaxed_in": "r²SCAN", "starting_structure": "a calculated one from the Open Quantum Materials Database"}, "ground_state": {"method": "r²SCAN", "program": "dft", "energy_above_hull_meV_per_atom": 0, "magnetic_order": "none"}, "notes_on_the_results": {"notes": ["The free electrons' plasma energy is 3.12 eV (3.8 across c and 1.0 along c). The plasmon is given for light polarised across c, where the crystal conducts best. With the transitions between bands, the lowest plasmon lies at 1.46 eV, where that polarisation's ε₁ rises through zero and ε₂, with the free electrons' part, is 1.5. By axis, the lowest plasmons are: 1.46 eV across c and none under 8 eV (a zero at 0.18 eV is too damped) along c.", "Up to 8 eV, the mean ε₂ of the transitions between bands has local peaks of 18 at 1.0 eV, 8.4 at 4.8 eV and 9.8 at 7.6 eV. For light polarised across c, the ε₂ of the transitions between bands first reaches 1 at 0.62 eV. It is over 1 at the plasmon, so no clear window, in which it would stay under 1, opens there.", "At 633 nm, depending on the polarisation, it reflects 12% across c and 8% along c, a contrast of 4 points.", "Between 0.5 and 5 eV, a small sphere of it in water absorbs with its most prominent peak at 1.25 eV, where its cross-section for each volume is 40 μm² per μm³ and ε is −2.9 + 2.3i for the polarisation that absorbs most. The sphere's plasmon needs ε₁ near −3.5 and a small ε₂.", "From 0.3 eV, the lowest energy that is looked at, to 0.84 eV the crystal is hyperbolic: ε₁ is negative for one polarisation and positive for another, and in both larger in size than ε₂. The loss matters least at 0.53 eV, where ε is −39 + 9.4i across c and 26 + 2.4i along c. Its upper end is set by the positive ε₁, and just beyond it ε is 29 + 31i along c."]}, "run_times": {"this_property": ["r²SCAN single point with independent-particle optics (6 atoms, 605 k-points, 74 empty bands): 27 min on 4 vCPUs (AMD EPYC)."]}}